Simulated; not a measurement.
{"film": "amorphous Ga–Zn oxide (Ga:Zn = 5:1)", "defect": "one H in an oxygen vacancy", "series": "Single H atoms in oxygen vacancies in amorphous Ga–Zn oxide (Ga:Zn = 5:1), from site to site", "method": "Plane-wave PAW DFT in our DFT code, at the one k-point (¼, ¼, ¼) and at the film's own fixed lattice. r²SCAN found the structures, with the middle of a smooth cutoff at 330 eV in the searches and then at 540 eV. HSE06, DD-PBE0 and HISS are single points at those structures, at 510 eV. DD-PBE0 has 1/ε∞ = 0.309 of exact exchange, by the film's calculated ε∞, and HISS is a double range-separated hybrid. An even number of electrons was relaxed without spin, and then tested for a lower magnetic state in r²SCAN, but in the hybrids only at saddles with a narrow gap. \"HSE06, relaxed\" is no single point, but has each structure converged again in HSE06. At each charge DFT relaxed starting structures about the site, and for a full shell that stayed there a learned potential proposed more. The lowest form at the site was taken, which needn't be the lowest in the cell. Where hops were searched, it then settled, step by step, into any lower minimum that it reaches with its electrons kept, either over less than 0.2 eV or, if that minimum is no hop away, by a way no higher than its lowest hop. Values are for the settled form unless they say otherwise. Only forms with the H on metal were searched, and a hydroxyl beside trapped electrons may lie lower. Further electrons count as the defect's if a metal within 4.2 Å of the H has a good share of them, so their trap may be a new bond beside it. Some starts at −1 moved metals or an O by 1 to 3 Å to make room for one, and how fast such a form arises is unknown. The learned potential followed up only the first round of those starts, and only where that gave a new or lower form. A formation energy has the Fermi level at the conduction edge, counts O from ½O₂ and H from ½H₂ at rest, and has Kumagai and Oba's correction for a charge's images. A level (q/q′) is the Fermi level at which those charges tie. Levels are counted from the same method's conduction edge in the perfect cell, with its atoms at rest, so a negative one is in the gap and a positive one in the band. That edge is at Γ, from a 2×2×2 mesh. Electrons that spread over more than a quarter of the atoms are the band's, and give no value. Atoms' shares and charges, lengths and harmonic wavenumbers are r²SCAN's. A free energy adds the ideal gas and three modes for each atom that comes or goes, and no other change in the film's vibrations or edges. To see whether the glass itself had relaxed, each full shell's form was undone, with any missing O put back in the best of up to 25 holes. A form one hop away wasn't, and may include such a gain. It's the end of one of the lowest few hops, and others may end lower. In, Ga and Zn count as bonded to O within 2.65, 2.35 and 2.5 Å, and to H within 2.45, 2.2 and 2.25. A bond to O is broken or made if it passes that by 0.15 Å on both sides. Coordinates are in Å from the O, the vacant site, the H or the middle of two H.", "film's_making": "The film is modelled by 8 cubic, periodic and stoichiometric cells of 174 atoms, with no surface and no hydrogen of their own. A learned potential cooled each from a melt, at 10 K/ps from 1,900 to 700 K, at no pressure. r²SCAN relaxed the cells to zero pressure, though a cube keeps a shear stress of about 1 GPa, and aged them: it put a vacancy (neutral, and +2) or a proton at each O, or a hydride beside each metal atom, relaxed, undid that and relaxed again, and kept any form that was over 0.04 eV lower with no O–O or metal–metal bond. A wider search can still find lower ones. A sputtered or ALD film isn't made so, and its structure may differ.", "known_errors": "At 34 sites r²SCAN's search was repeated with twice the effort and another seed. Of their 60 forms, 49 kept their energy within 0.05 eV. Seven came out lower, by up to 0.4 eV (about 30% of r²SCAN's gap), and four higher, by up to 0.75. Forms in five compositions were relaxed again in cells eight times as large, in r²SCAN at the lower cutoff and with no new search. Some bare vacancies then gave their electrons to the band, and fell by 0.4 to 1.5 eV (30% of r²SCAN's gap or more), so the small cell can hold forms that a film wouldn't. They were all three neutral ones whose filled level lay within 0.3 eV of the conduction edge, three of 13 from there to 0.7, and seven of nine at +1 within 0.6, but none of 13 deeper forms. With electrons kept at the defect, 39 levels moved by 0.05 eV (root mean square; 4% of that gap), and 81 formation energies by 0.06, but 20 others, in which more than five atoms move over 0.5 Å, by 0.18 (15%). At the same structures, 16 r²SCAN levels differed in VASP by 0.04 eV, and 40 formation energies by 0.07 (root mean squares; 3 and 5% of the gap). From each method's conduction edge, 29 levels lay on average 0.57 eV higher in r²SCAN than in the RPA with G₀W₀'s edge, and 0.40 higher in HSE06 (19 and 14% of G₀W₀'s gap). DD-PBE0's and HISS's differed from the RPA's by 2 and 5% of it (root mean squares), though their gaps are 17% wider. Those tests were made before starts that rearrange the film were added at −1. With about twice the starts, that form's energy then stayed within 0.05 eV at 11 of 16 sites, fell at two, by up to 0.7 eV (about half of r²SCAN's gap), and rose at three, by up to 0.5. In cells eight times as large, 20 forms with two electrons trapped beside one H were relaxed again too. Five of the nine whose filled level lay over r²SCAN's conduction edge or within 0.3 eV of it gave them to the band, but none of 11 deeper ones. With their electrons kept, their levels moved by 0.05 eV (root mean square; 3% of r²SCAN's gap). ", "lab_check": "We found no measured thermodynamic level or formation energy of this defect in an amorphous film, so those and their trends with composition are unchecked. In crystalline ZnO, r²SCAN makes H on an O site a shallow donor, as is observed. Five of hydrogen's harmonic wavenumbers in crystalline ZnO and In₂O₃ were 5.3% from measured ones in r²SCAN (root mean square, with the stretches' anharmonicity taken out), which just misses our bar of 5%. This defect's two were 8% low and 5% high. HSE06's gap of amorphous InGaZnO₄ is 21% under measured ones, and DD-PBE0's and HISS's are 8 to 9% over.", "cell": {"atoms": "Ga60 Zn12 O102", "side_Å": 12.77, "film's_density_g/cm³": 5.2}, "site": "cell 1, site 154 (Ga2Zn), an O that was chosen at random, apart from its cell's others", "that_O_in_the_perfect_film": {"its_metals_(and_how_many_O_each_has)": "Ga at 1.85 Å (4 O), Ga at 1.88 Å (5 O), Zn at 2.02 Å (4 O)", "Bader_charge_e": -1.3, "electron's_potential_energy_over_the_mean_at_O_eV": 0.15, "atoms_within_3.5_Å_xyz": "O 0.00 0.00 0.00; Ga -0.64 -0.43 1.68; Ga 0.23 -1.35 -1.29; Zn 0.45 1.83 -0.74; O -1.16 2.52 0.24; O -1.62 -1.24 -1.90; O 1.88 -0.76 -1.95; O 0.26 -2.99 -0.35; O 0.24 -1.94 2.31; O -3.10 0.35 0.05; O -2.08 -2.21 0.84; O -0.25 0.77 3.08; Ga -2.86 -1.36 -0.58; Ga -2.60 1.94 -0.71; O 2.40 0.32 2.39; O 2.42 2.45 -0.14; O 2.77 -2.08 0.46"}, "cell's_gap_eV": {"r²SCAN": 2.16, "HSE06": 3.38, "DD-PBE0": 4.69, "HISS": 4.34, "HSE06, relaxed": 3.43}, "calculated_static_permittivity_in_the_correction": 11.0, "charges": [{"charge": "+1", "starting_structures": "27", "hydrogen_is": "H on metal", "hydrogen": [{"nearest_O_Å": 2.601, "its_metals": "Ga at 1.64 Å (3 O), Ga at 1.94 Å (4 O)", "Bader_charge_e": -0.45}], "from_the_chosen_site_Å": 0.38, "film's_change": {"furthest_move": "Zn by 2.87 Å", "move_over_0.5_Å": "2 Zn and 3 O", "bonds_broken": "1 Ga–O and 2 Zn–O", "bonds_made": "4 Zn–O"}, "atoms_within_3.5_Å_xyz": "H 0.00 0.00 0.00; Ga -0.45 -0.19 1.56; Ga 0.41 -1.17 -1.49; O -1.40 -0.88 -2.01; O 0.43 -2.72 -0.43; O -1.89 -1.91 0.73; O 0.44 -1.65 2.25; O 0.09 1.34 2.51; O -2.81 0.66 0.01; O 2.01 -0.46 -2.05; Ga -2.67 -1.05 -0.69; O -2.06 -0.16 2.63; Ga 1.60 -2.72 1.26; Ga -2.38 2.31 -0.75; O 2.92 -1.74 0.35; O -1.48 3.06 0.63", "H's_wavenumbers_cm⁻¹": [1577, 874, 722], "formation_energy_eV": {"r²SCAN": 3.4, "HSE06": 3.55, "DD-PBE0": 4.1, "HISS": 4.07, "HSE06, relaxed": 3.57}, "of_which_the_images'_correction_in_r²SCAN_eV": 0.11, "to_add_for_a_free_energy_eV": {"for its O, against 0.2 bar of O₂": {"100 °C": -0.39}, "for its H, against 0.05 bar of H₂": {"100 °C": 0.31}, "note": "Those two gases can't be in equilibrium together. In H₂, water sets a far lower potential for O, which wasn't calculated."}}, {"charge": "0", "starting_structures": "11, of which 4 gave electrons to the conduction band", "hydrogen_is": "H on metal", "hydrogen": [{"nearest_O_Å": 2.496, "its_metals": "Ga at 1.68 Å (4 O), Zn at 1.82 Å (4 O)", "Bader_charge_e": -0.45}], "trapped_electrons": {"of_the_highest_filled_level": "Ga with 3 O has 42% (and gains 0.60 e)"}, "from_the_chosen_site_Å": 0.83, "film's_change": {"furthest_move": "Zn by 0.35 Å"}, "trapped_electrons'_Kohn–Sham_level_eV": {"r²SCAN": -0.21, "HSE06": -0.81, "DD-PBE0": -1.96, "HISS": -1.47, "HSE06, relaxed": -0.82}, "formation_energy_eV": {"r²SCAN": 5.0, "HSE06": 4.93, "DD-PBE0": 5.0, "HISS": 5.22, "HSE06, relaxed": 4.93}}, {"charge": "−1", "starting_structures": "54, of which 12 gave electrons to the conduction band, 3 trapped their charge elsewhere in the film and 1 went to another place or bonding", "hydrogen_is": "H on metal", "hydrogen": [{"nearest_O_Å": 2.369, "its_metals": "Zn at 1.67 Å (3 O), Ga at 1.78 Å (4 O)", "Bader_charge_e": -0.46}], "trapped_electrons": {"of_the_highest_filled_level": "Ga with 3 O has 16% (and gains 0.66 e), Ga with 3 O has 15% (and gains 0.60 e)", "closest_of_those_metals": "Ga–Ga at 2.54 Å, against 3.23 in the perfect film"}, "from_the_chosen_site_Å": 1.97, "film's_change": {"furthest_move": "Zn by 2.30 Å", "move_over_0.5_Å": "2 Zn, 2 O and 1 Ga", "bonds_broken": "1 Ga–O and 2 Zn–O", "bonds_made": "3 Zn–O"}, "atoms_within_3.5_Å_xyz": "H 0.00 0.00 0.00; Zn -1.12 0.91 0.83; Ga 1.53 0.37 0.84; O 1.76 1.38 -0.78; O 0.56 1.77 1.77; O 1.27 -1.21 1.88; O -1.40 -0.63 2.22; Ga -1.76 -2.05 0.90; O -2.83 1.24 0.11; Ga -0.98 -2.57 -1.46; O 2.85 -1.20 -0.89; O 0.58 -2.22 -2.43; Ga 0.07 -0.98 3.36", "H's_wavenumbers_cm⁻¹": [1430, 1199, 808], "trapped_electrons'_Kohn–Sham_level_eV": {"r²SCAN": -1.4, "HSE06": -2.18, "DD-PBE0": -3.35, "HISS": -2.88, "HSE06, relaxed": -2.17}, "formation_energy_eV": {"r²SCAN": 4.54, "HSE06": 4.14, "DD-PBE0": 3.65, "HISS": 4.04, "HSE06, relaxed": 4.11}, "of_which_the_images'_correction_in_r²SCAN_eV": 0.12, "to_add_for_a_free_energy_eV": {"for its O, against 0.2 bar of O₂": {"100 °C": -0.39}, "for its H, against 0.05 bar of H₂": {"100 °C": 0.33}, "note": "Those two gases can't be in equilibrium together. In H₂, water sets a far lower potential for O, which wasn't calculated."}}], "level_(+1/−1)_from_the_conduction_edge_eV": {"r²SCAN": 0.57, "HSE06": 0.29, "DD-PBE0": -0.22, "HISS": -0.02, "HSE06, relaxed": 0.27}, "stable_charge_at_the_conduction_edge,_before_any_hop": {"r²SCAN": "+1", "HSE06": "+1", "DD-PBE0": "−1", "HISS": "−1", "HSE06, relaxed": "+1"}, "those_methods_agree_on_it": false, "repeats": [{"method": "Exact exchange with RPA correlation in our DFT code, on r²SCAN's orbitals, with a screening cutoff of 200 eV and at the same k-point and structures. The program warns of so coarse a mesh, but in one InGaZnO₄ cell a 2×2×2 one moved a level and two barriers by under 0.01 eV (about 1% of a barrier). The gap and the edge are G₀W₀'s, on r²SCAN, with a 2×2×2 mesh and a screening cutoff of 100 eV, and the images' correction is r²SCAN's.", "cell's_gap_eV": 4.15, "level_(+1/−1)_from_the_conduction_edge_eV": -0.15}], "notes": ["At charge 0, in r²SCAN, the highest filled level lies over the conduction edge or within 0.6 eV of it, so in a larger cell the band may take its electrons."], "note_on_the_runs": "A run of rough relaxations has up to four, with the time of all and the steps of the longest.", "run_times": ["rough r²SCAN relaxations of a search, in our DFT code, 48 runs (174 atoms): 63 to 1,847 s each on 4 vCPUs (AMD EPYC, AMD EPYC 9755, Intel Xeon).", "relaxations with a learned potential, and not DFT, 2 runs (174 atoms): 7 s each on one shared H100.", "r²SCAN relaxation and single point, in our DFT code, 2 runs (174 atoms): 12 to 14 s each on one H100.", "single points in HSE06, DD-PBE0, HISS, with the search for lower states, in our DFT code, 4 runs (174 atoms): 38 to 84 s each on one H100.", "HSE06 relaxation and single point, in our DFT code, 4 runs (174 atoms): 22 to 43 s each on one H100.", "r²SCAN force constants by finite differences, in our DFT code, 3 runs (174 atoms): 192 to 415 s each on 8 vCPUs (AMD EPYC, AMD EPYC 9755).", "rough r²SCAN relaxations of a search, in our DFT code, 2 runs (174 atoms): 10 to 12 s each on one H100.", "r²SCAN relaxation and single point, in our DFT code, 4 runs (174 atoms): 176 to 324 s each on 8 vCPUs (AMD EPYC, Intel Xeon).", "the molecule O₂ in each method, in our DFT code (2 atoms): 44 s on one H200.", "the molecule H₂ in each method, in our DFT code (2 atoms): 41 s on one H200.", "single point with r²SCAN, then GW, in our DFT code (174 atoms): 41 s on one H100.", "single point with r²SCAN, then the RPA, in our DFT code, 2 runs (174 atoms): 85 to 88 s each on one H100.", "single points in r²SCAN, HSE06, DD-PBE0, HISS, with the search for lower states, in our DFT code (174 atoms): 123 s on one H100.", "single points in HSE06, with the search for lower states, in our DFT code (174 atoms): 44 s on one H100."]}